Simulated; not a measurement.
{"formula": "Cs2LiCl3", "space_group": "C2/c", "property": "refractive index and optical absorption", "method": {"name": "r²SCAN+rVV10 by independent particles, moved to HSE06's gap, without excitons, local fields, phonons or spin–orbit coupling", "program": "dft", "known_error": "In our tests on 54 crystals with direct gaps over 1.2 eV, it missed the refractive index measured below the gap by 3% on average, while Abbe numbers were about a quarter too high, and absorption near the edge was often only half the measured."}, "notes": ["The onsets rest on HSE06's gap, which is too narrow in such halides, and leave out excitons, which lower a real edge and so take back part of that error. In our tests on five, that gap lay from 1.5 eV under the measured edge of absorption to 0.3 above it.", "The remaining notes are on the crystal's structure and ground state.", "The gap of a halide in r²SCAN+rVV10 is typically 25 to 35% too narrow, by our tests."], "values": {"refractive_index_at_long_wavelengths": 1.61, "electronic_permittivity": 2.58, "refractive_index_at_589_nm": 1.62, "birefringence_at_long_wavelengths": 0.009, "birefringence_at_589_nm": 0.009, "abbe_number": 50, "onset_of_direct_absorption_at_1_per_μm_eV": 6.57, "onset_above_band_gap_eV": 0.11, "onset_of_direct_absorption_at_10_per_μm_eV": 7.28, "direct_absorption_at_589_nm_per_μm": 0, "efficiency_of_an_ideal_solar_cell_0.5_μm_thick_by_direct_absorption_percent": 0.0}, "structure": {"cell": {"a": 7.016, "b": 13.767, "c": 16.191, "beta": 93.06}, "sites": [["Cs", "8f", 0.2153, 0.1928, 0.3427], ["Cs", "8f", 0.2531, 0.1077, 0.9281], ["Li", "8f", 0.2372, 0.4891, 0.3337], ["Cl", "4e", 0, 0.4084, 0.25], ["Cl", "4e", 0, 0.978, 0.25], ["Cl", "8f", 0.2033, 0.3446, 0.863], ["Cl", "8f", 0.2367, 0.1006, 0.5421]], "relaxed_in": "r²SCAN+rVV10", "starting_structure": "a calculated one from the Alexandria database"}, "ground_state": {"method": "r²SCAN+rVV10", "program": "dft", "energy_above_hull_meV_per_atom": 9, "magnetic_order": "none"}, "notes_on_the_results": {"notes": ["Every transition is moved up by 0.76 eV, which makes the least direct gap 6.47 eV, as in HSE06. That is also its band gap, to within 0.02 eV.", "The transition across r²SCAN+rVV10's least direct gap, at Γ, is allowed: its Kane energy 2|p|²/m is 1.16 eV, as a mean over polarisations. That is summed over the 2 transitions within about 0.03 eV of the lowest. Another strong transition lies only 0.10 eV higher, and isn't counted.", "Some polarisation reaches 1 per μm at 6.50 eV, and at 6.61 eV all of them do, a spread of 0.11 eV. The first polarisation lies along a and the last along b, 90° apart.", "Up to 13 eV, the mean ε₂, smoothed by 0.1 eV, has peaks of 3.1 at 9.2 eV and 2.7 at 10.8 eV."]}, "run_times": {"this_property": ["HSE06 single point with band energies (24 atoms, 12 k-points, bands at 4 k-points): 13 s on 32 vCPUs (AMD EPYC).", "r²SCAN+rVV10 single point with independent-particle optics (24 atoms, 24 k-points, 230 bands, k·p interpolation between the k-points): 30 s on 16 vCPUs (AMD EPYC).", "r²SCAN+rVV10 single point with independent-particle optics (24 atoms, 24 k-points, 1 k-point for the optics, 82 empty bands): 34 s on 16 vCPUs (Intel Xeon).", "Together these used 24 vCPU-minutes."]}}